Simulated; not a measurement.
{"series": "SiH2I2* → SiHI2* + H* on CoSi₂(111)", "what_changes": "the layer that covers the face", "about": "These values are gathered from the members' own records, and the series may have further members that aren't given here. A pair of members is compared in the methods that have both. The methods disagree on it if two put it in opposite orders, each by more than any stated margin, and it's otherwise too close to tell if one is within that margin. Signs are counted likewise. A percentage is null where the mean size is within the margin. Agreement between methods doesn't show that they're right.", "quantities": [{"quantity": "the top above the free molecule, in eV", "methods_and_checks": ["Plane-wave PAW DFT. rev-vdW-DF2 made the structures and vibrations, from starts that learned potentials proposed, and r²SCAN+rVV10, optB88-vdW and RPBE are single points on those structures. optB88-vdW is close kin to rev-vdW-DF2, so their agreement shows little. RPBE has no dispersion, so it binds large fragments too weakly, to the slab and to each other. A star marks what is adsorbed. Energies are electronic, with no zero-point energy unless they say so. PET-MAD ran with D3 dispersion. A covered cell keeps its whole layer, and no barrier to getting through that is counted. Against 15 barriers of small molecules on Ru, Rh, Ir and NiAl, derived from measurements (three are those of functionals that match molecular beams, one of them RPBE), the mean absolute error was 0.41 eV (46% of the mean size) in rev-vdW-DF2, 0.50 (55%) in r²SCAN+rVV10, 0.35 (39%) in optB88-vdW and 0.16 (18%) in RPBE. On average rev-vdW-DF2 put the 7 from the gas 0.56 eV (77%) too low, the 5 splittings on the surface 0.29 eV (31%) too low and the 3 recombinations 0.28 eV (22%) too high. In rev-vdW-DF2, 29 differences between them of over 0.2 eV (0.87 on average) were 58% off, and 86% had the right sign. So rev-vdW-DF2 missed our pass mark (0.2 eV and 25%, with differences under 50% off and 85% right in sign). RPBE met it. Trends between faces are barely tested. No measured case had a halogen, a precursor or a large ligand, or was on Mo or a silicide. That check is of clean faces. Among spectators only two values were checked, water's binding among O on Ru and CO's barrier to burning among O on Rh (with 0.44 of a layer, against the measured 0.5), and the mean absolute error was 0.18 eV (20% of the mean size) in rev-vdW-DF2, 0.33 (37%) in r²SCAN+rVV10, 0.18 (21%) in optB88-vdW and 0.27 (30%) in RPBE. These are too few for a pass."], "members": [{"member": "none", "note": "The saddle's mode hardly changes the reacting Si–H distance, so it's mainly another motion, such as a turn, a slide or an approach to the slab.", "rev-vdW-DF2": -0.2, "r²SCAN+rVV10": -0.27, "optB88-vdW": -0.26, "RPBE": 0.49}, {"member": "iPr-dad*, 1 in the cell, or 0.7 a nm² (iPr-dad is 1,4-diisopropyl-1,4-diazabutadiene, C8H16N2)", "note": "The saddle's mode hardly changes the reacting Si–H distance, so it's mainly another motion, such as a turn, a slide or an approach to the slab.", "rev-vdW-DF2": -0.31, "r²SCAN+rVV10": -0.38, "optB88-vdW": -0.39, "RPBE": 0.63}, {"member": "PF3*, 2 in the cell, or 1.8 a nm²", "note": "Its own record lists doubts.", "rev-vdW-DF2": -0.14, "r²SCAN+rVV10": -0.19, "optB88-vdW": -0.19, "RPBE": 0.88}, {"member": "acac*, 5 in the cell, or 3.4 a nm² (acac is acetylacetonate, C5H7O2)", "note": "Its own record lists doubts. ", "r²SCAN+rVV10": 1.87, "optB88-vdW": 0.4, "RPBE": 2.38}, {"member": "CO*, 4 in the cell, or 3.6 a nm²", "note": "Its own record lists doubts.", "rev-vdW-DF2": 0.07, "r²SCAN+rVV10": 0.07, "optB88-vdW": 0.01, "RPBE": 1.05}, {"member": "(Cp)*, 6 in the cell, or 4.0 a nm² (Cp is cyclopentadienyl, C5H5)", "note": "Its own record lists doubts. ", "rev-vdW-DF2": 0.37, "r²SCAN+rVV10": 0.37, "optB88-vdW": 0.29, "RPBE": 2.02}, {"member": "Co*, 6 in the cell, or 5.4 a nm²", "note": "In DFT a rough band between a minimum of the reactants and one of the products showed no saddle above both, so the top is the highest minimum on it. Its own record lists doubts.", "rev-vdW-DF2": -2.83, "r²SCAN+rVV10": -2.83, "optB88-vdW": -2.72, "RPBE": -1.66}, {"member": "I*, 7 in the cell, or 6.3 a nm²", "note": "Its own record lists doubts. ", "rev-vdW-DF2": 0.39, "r²SCAN+rVV10": 0.32, "optB88-vdW": 0.41, "RPBE": 1.82}, {"member": "Cl*, 10 in the cell, or 9.0 a nm²", "note": "Its own record lists doubts. ", "rev-vdW-DF2": 1.73, "r²SCAN+rVV10": 2.31, "optB88-vdW": 1.47, "RPBE": 3.39}, {"member": "Si*, 18 in the cell, or 16.1 a nm²", "note": "Its own record lists doubts.", "rev-vdW-DF2": -0.02, "r²SCAN+rVV10": -0.06, "optB88-vdW": -0.04, "RPBE": 0.83}]}]}